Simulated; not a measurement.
{"formula": "Nb2VMo5", "space_group": "I4/mmm", "property": "relaxed structure and formation energy", "method": {"name": "r²SCAN", "program": "dft", "known_error": "On alloys and other crystals with few anions or none in our tests, it missed measured formation enthalpies by 0.05 eV per atom and volumes by 1.5% on average. Its competing phases and elements may have used any of our builds. Put on one zero, their energies agreed within 0.13 meV per atom in nine of ten, but about one magnetic run in fifty ended in another state."}, "notes": ["A learned potential took the relaxation's first steps, and DFT finished it. No distortion of lower symmetry was looked for, except any that an order of spins or orbitals brings, so the crystal may be unstable against one.", "The hull is built from a list of measured and predicted phases of these elements, in the same method. Most of those were relaxed by a learned potential and then loosely by DFT, which in a few left the potential's cell as it was.", "In our tests the cohesive energies of 22 transition metals missed by 0.4 eV per atom on average, and a compound carries its elements' errors in proportion.", "The states at the Fermi level are averaged over about 0.1 eV.", "A label such as Mo1 counts that element's sites, in the structure's order.", "The formation energy is relative to bcc Nb, bcc V and bcc Mo.", "Our list of phases has no other structure of this formula, so none was compared."], "structure": {"cell": {"a": 6.324, "c": 6.331}, "sites": [["Nb", "4c", 0, 0.5, 0], ["V", "2a", 0, 0, 0], ["Mo", "2b", 0, 0, 0.5], ["Mo", "8f", 0.25, 0.25, 0.25]], "relaxed_in": "r²SCAN", "before_relaxation": {"source": "a calculated one from the Alexandria database", "space_group": "I4/mmm", "cell": {"a": 6.356, "c": 6.379}, "sites": [["Nb", "4c", 0, 0.5, 0], ["V", "2a", 0, 0, 0], ["Mo", "2b", 0, 0, 0.5], ["Mo", "8f", 0.25, 0.25, 0.25]]}}, "values": {"formation_energy_eV_per_atom": -0.094, "energy_above_hull_meV_per_atom": 35, "cohesive_energy_eV_per_atom": 5.8, "band_gap_eV": 0.0, "states_at_fermi_level_per_eV_per_atom": 0.51, "unenhanced_sommerfeld_coefficient_mJ_per_K2_per_mol_of_atoms": 1.19, "density_g_per_cm3": 9.4, "volume_Å3_per_atom": 15.83, "magnetic_order": "none", "dimensions_of_bonding": 3, "is_polar": false, "nearest_neighbours_Å": {"Mo–Mo": 2.74, "Nb–Mo": 2.74, "V–Mo": 2.74}, "neighbours": {"Nb": "10 Mo (8 at 2.74 and 2 at 3.16 Å), 2 V at 3.16 Å and 2 Nb at 3.17 Å", "V": "10 Mo (8 at 2.74 and 2 at 3.17 Å) and 4 Nb at 3.16 Å", "Mo1": "8 Mo at 2.74 Å, 4 Nb at 3.16 Å and 2 V at 3.17 Å", "Mo2": "2 V at 2.74 Å, 4 Nb at 2.74 Å and 8 Mo (2 at 2.74, 4 at 3.16 and 2 at 3.17 Å)"}, "lowest_mixture_of_other_formulas": [{"formula": "Nb2Mo3", "space_group": "I4/mmm", "share_of_atoms": 0.625, "formation_energy_eV_per_atom": -0.128, "structure_is_by_analogy": true}, {"formula": "VMo2", "space_group": "I4/mmm", "share_of_atoms": 0.375, "formation_energy_eV_per_atom": -0.131, "structure_is_from": "Alexandria"}], "energy_above_that_mixture_meV_per_atom": 35}, "notes_on_the_results": {"notes": ["No lower state came from starting with parallel or opposed spins."]}, "run_times": {"relaxation_and_ground_state": ["The learned potential PET-OMat, first guess at the structure, which DFT may not use (8 atoms): 5 s on 4 vCPUs (AMD EPYC).", "r²SCAN single point, 7 runs: from 8 s (8 atoms, 256 k-points, light settings) to 44 s (16 atoms, 128 k-points, spin-polarised, light settings) on 4 vCPUs (Intel Xeon), summing to 2.3 min.", "r²SCAN single point, 2 runs (16 atoms, 128 k-points, spin-polarised, light settings): 13 to 18 s each on 16 vCPUs (Intel Xeon).", "r²SCAN relaxation (8 atoms, 7×7×7 k-mesh, 4 steps): 22 s on 4 vCPUs (Intel Xeon).", "r²SCAN single point with band energies (8 atoms, 7×7×7 k-mesh, bands at 163 k-points): 31 s on 4 vCPUs (Intel Xeon).", "Together these used 21 vCPU-minutes."]}}